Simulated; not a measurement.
{"formula": "NaCaIrH6", "space_group": "F-43m", "property": "Seebeck coefficient against doping and temperature", "of": {"carriers": "holes"}, "method": {"name": "Boltzmann equation at a constant relaxation time, on HSE06's bands with spin–orbit coupling", "program": "The DFT code and BoltzTraP2 26.3.1", "known_error": "In our only tests with gaps over 1 eV in r²SCAN, on three oxides and TiCoSb, whose gaps reach 2.2 eV, it fell short of all 14 measured coefficients, typically by a third. Our tests had bands that were fitted to HSE06's levels at fewer k-points."}, "notes": ["Each mass is that of one parabolic band with as many holes and the same conductivity or Seebeck coefficient.", "While one sign of carrier conducts, the coefficient depends on how the relaxation time changes with energy, and not on its length. The second set of values has scattering in proportion to the density of states, which in doped crystals missed measurements by more, nearly always falling short, and sometimes had the wrong sign.", "Doping only moves the Fermi level in the static crystal's bands, which is crude at 10²¹ per cm³. Phonon drag and polarons are left out, and whether the crystal can be so doped or so heated isn't calculated.", "The remaining notes are on the crystal's structure and ground state.", "The gap in r²SCAN is typically 20 to 30% too narrow, by our tests.", "With spin–orbit coupling a gap in r²SCAN is usually too narrow, so it needn't be nearer the real one than the gap without."], "caution": "Some of these results are doubtful; see the notes after them.", "values": {"net_doping_per_cm3": [1e+18, 1e+19, 1e+20, 1e+21], "seebeck_coefficient_microvolt_per_K": {"300 K": [855, 657, 458, 257], "600 K": [878, 679, 481, 280], "900 K": [916, 717, 519, 320]}, "seebeck_coefficient_with_scattering_by_density_of_states_microvolt_per_K": {"300 K": [864, 666, 467, 267], "600 K": [968, 770, 572, 376], "900 K": [1026, 827, 629, 431]}, "conductivity_over_relaxation_time_1e18_per_ohm_m_s": {"300 K": [0.0012, 0.012, 0.12, 1.2], "600 K": [0.00081, 0.0081, 0.081, 0.78], "900 K": [0.00067, 0.0067, 0.067, 0.65]}, "fermi_level_below_the_valence_band_top_eV": {"300 K": [-0.22, -0.16, -0.1, -0.04], "600 K": [-0.47, -0.35, -0.23, -0.11], "900 K": [-0.72, -0.54, -0.36, -0.18]}, "conductivity_mass_in_electron_masses": {"300 K": [24, 24, 24, 24], "600 K": [35, 35, 35, 36], "900 K": [42, 42, 42, 43]}, "seebeck_mass_in_electron_masses": {"300 K": [16, 16, 16, 16], "600 K": [9.8, 9.8, 9.8, 9.4], "900 K": [8.8, 8.8, 8.7, 8.6]}, "highest_power_factor_over_relaxation_time_1e10_W_per_m_K2_s": {"300 K": 7.7, "600 K": 6.2, "900 K": 6.7}, "doping_at_that_power_factor_per_cm3": {"300 K": 1e+21, "600 K": 1e+21, "900 K": 1e+21}, "seebeck_coefficient_at_that_power_factor_microvolt_per_K": {"300 K": 257, "600 K": 280, "900 K": 320}, "gap_of_these_bands_eV": 4.48}, "structure": {"cell": {"a": 7.175}, "sites": [["Na", "4a", 0, 0, 0], ["Ca", "4b", 0.5, 0.5, 0.5], ["Ir", "4c", 0.25, 0.25, 0.25], ["H", "24g", 0.0177, 0.25, 0.25]], "relaxed_in": "r²SCAN", "starting_structure": "a calculated one from the Materials Project"}, "ground_state": {"method": "r²SCAN", "program": "dft", "energy_above_hull_meV_per_atom": 0, "magnetic_order": "none"}, "notes_on_the_results": {"notes": ["The holes are so heavy that they may hop rather than move in bands, which the calculation assumes.", "HSE06's levels were calculated at every k-point. A rough fit to them, from r²SCAN's bands, served only to choose the first of those k-points.", "The bands have a gap of 4.48 eV, against a gap of 3.52 eV in r²SCAN with spin–orbit coupling.", "Within 0.3 eV of their top, the valence bands have maxima at W (one valley, in one spin–orbit branch), at W (one valley, in one spin–orbit branch, 0.04 eV lower) and at L (4 valleys, 0.19 eV lower). Valleys with a barrier of under 15 meV between them count as one. Where the coupling parts the spins, a valley that is named for a point may lie beside it. Where two bands cross, the interpolation can make the crossing look like a valley.", "The sums count the calculated bands' states within 1.2 eV of the band edges, with BoltzTraP2's limit on the Fermi function's argument (fd._FD_XMAX) set to 60. For the second set, our script finds the mean squared velocity at each energy in bins of 0.005 meV, on up to eight randomly shifted k-meshes.", "BoltzTraP2 interpolated the bands from 72 k-points that symmetry leaves distinct, and misses further points near the edges by about 1 meV. As a check, the sums were repeated with those further points in the interpolation, with other random shifts. That changes the given tables of Seebeck coefficients and conductivities by 1% or less, with a coefficient's size taken as at least 86 μV/K and at most 500.", "The highest power factor is sought among the dopings of 10¹⁷ to 10²¹ per cm³ that give the coefficient the carriers' own sign, and leave the Fermi level within 0.5 eV of the gap. At 300, 600 and 900 K it is still rising at one of those limits."]}, "run_times": {"this_property": ["r²SCAN+SOC single point with band energies, 4 runs (9 atoms, 5×5×5 k-mesh): from 13 s (bands at 8 k-points) to 18 s (bands at 22 k-points) on 4 vCPUs (Intel Xeon), summing to 61 s.", "r²SCAN+SOC single point with band energies (9 atoms, 5×5×5 k-mesh, bands at 54 k-points): 7 s on 16 vCPUs (Intel Xeon).", "Gaussian-process model of a hybrid's correction to the bands, 3 runs: 1 to 2 s each on 4 vCPUs (AMD EPYC), summing to 5 s.", "HSE06+SOC single point with band energies, 2 runs (9 atoms, 4×4×4 k-mesh, light settings): 68 s (bands at 28 k-points) and 78 s (bands at 20 k-points) on 16 vCPUs (Intel Xeon).", "HSE06+SOC single point with band energies (9 atoms, 4×4×4 k-mesh, bands at 115 k-points, light settings): 3.7 min on 16 vCPUs (Intel Xeon).", "BoltzTraP2, band interpolation and Boltzmann transport, 2 runs (9 atoms, 12 bands): 40 s (108 irreducible k-points) and 41 s (72 irreducible k-points) on 4 vCPUs (Intel Xeon).", "BoltzTraP2, band interpolation and search for valleys (9 atoms, 12 bands, 72 irreducible k-points): 5 s on 4 vCPUs (Intel Xeon).", "Together these used 1.8 vCPU-hours."]}}